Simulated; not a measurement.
{"formula": "LaMgCu17", "space_group": "R3m", "property": "relaxed structure and formation energy", "method": {"name": "r²SCAN", "program": "dft", "known_error": "On alloys and other crystals with few anions or none in our tests, it missed measured formation enthalpies by 0.05 eV per atom and volumes by 1.5% on average. Its competing phases and elements may have used any of our builds. Put on one zero, their energies agreed within 0.13 meV per atom in nine of ten, but about one magnetic run in fifty ended in another state."}, "notes": ["A learned potential took the relaxation's first steps, and DFT finished it. No distortion of lower symmetry was looked for, except any that an order of spins or orbitals brings, so the crystal may be unstable against one.", "The hull is built from a list of measured and predicted phases of these elements, in the same method. Most of those were relaxed by a learned potential and then loosely by DFT, which in a few left the potential's cell as it was.", "In our tests the cohesive energies of 22 transition metals missed by 0.4 eV per atom on average, and a compound carries its elements' errors in proportion.", "The states at the Fermi level are averaged over about 0.1 eV.", "A label such as Cu1 counts that element's sites, in the structure's order.", "The formation energy is relative to double hcp La, hcp Mg and fcc Cu.", "Our list of phases has no other structure of this formula, so none was compared."], "structure": {"cell": {"a": 8.456, "c": 12.345}, "sites": [["La", "3a", 0, 0, 0.0014], ["Mg", "3a", 0, 0, 0.3188], ["Cu", "3a", 0, 0, 0.5557], ["Cu", "3a", 0, 0, 0.7504], ["Cu", "9b", 0.1674, 0.8326, 0.4921], ["Cu", "9b", 0.1687, 0.8313, 0.8372], ["Cu", "9b", 0.1715, 0.8285, 0.1451], ["Cu", "18c", 0.0397, 0.3688, 0.3244]], "relaxed_in": "r²SCAN", "before_relaxation": {"source": "a calculated one from the Alexandria database", "space_group": "R3m", "cell": {"a": 8.549, "c": 12.501}, "sites": [["La", "3a", 0, 0, 0], ["Mg", "3a", 0, 0, 0.3191], ["Cu", "3a", 0, 0, 0.5553], ["Cu", "3a", 0, 0, 0.7501], ["Cu", "9b", 0.1677, 0.8323, 0.4924], ["Cu", "9b", 0.1694, 0.8306, 0.8376], ["Cu", "9b", 0.1712, 0.8288, 0.145], ["Cu", "18c", 0.0385, 0.3677, 0.3246]]}}, "values": {"formation_energy_eV_per_atom": -0.027, "energy_above_hull_meV_per_atom": 50, "cohesive_energy_eV_per_atom": 3.81, "band_gap_eV": 0.0, "states_at_fermi_level_per_eV_per_atom": 0.31, "unenhanced_sommerfeld_coefficient_mJ_per_K2_per_mol_of_atoms": 0.74, "density_g_per_cm3": 8.1, "volume_Å3_per_atom": 13.41, "magnetic_order": "none", "dimensions_of_bonding": 3, "is_polar": true, "nearest_neighbours_Å": {"Cu–Cu": 2.4, "Mg–Cu": 2.92, "La–Cu": 3.02}, "neighbours": {"La": "19 Cu at 3.02 to 3.26 Å", "Mg": "19 Cu at 2.92 to 3.30 Å", "Cu1": "13 Cu at 2.40 to 2.80 Å and 1 Mg at 2.92 Å", "Cu2": "13 Cu at 2.40 to 2.75 Å and 1 La at 3.10 Å", "Cu3": "10 Cu at 2.42 to 2.60 Å, 1 Mg at 3.25 Å and 1 La at 3.26 Å [icosahedron]", "Cu4": "9 Cu at 2.46 to 2.69 Å, 1 Mg at 3.03 Å and 2 La at 3.19 and 3.20 Å [distorted icosahedron]", "Cu5": "9 Cu at 2.42 to 2.57 Å, 1 La at 3.07 Å and 2 Mg at 3.08 and 3.30 Å [distorted icosahedron]", "Cu6": "10 Cu at 2.42 to 2.80 Å, 1 Mg at 2.97 Å and 1 La at 3.02 Å"}, "shortest_distances_of_other_pairs_Å": {"La–Mg": 3.92}, "lowest_mixture_of_other_formulas": [{"formula": "LaCu13", "space_group": "Fm-3c", "share_of_atoms": 0.737, "formation_energy_eV_per_atom": -0.077, "structure_is_from": "the Materials Project"}, {"formula": "MgCu2", "space_group": "Fd-3m", "share_of_atoms": 0.158, "formation_energy_eV_per_atom": -0.126, "structure_is_from": "the Materials Project"}, {"formula": "Cu", "share_of_atoms": 0.105}], "energy_above_that_mixture_meV_per_atom": 50}, "notes_on_the_results": {"notes": ["The relaxed crystal is itself among the listed phases, one from Alexandria.", "No lower state came from starting with parallel spins."]}, "run_times": {"relaxation_and_ground_state": ["The learned potential PET-MAD, first guess at the structure, which DFT may not use (19 atoms): 10 s on 4 vCPUs (AMD EPYC).", "r²SCAN single point, 4 runs (19 atoms): from 20 s (50 k-points, spin-polarised) to 83 s (400 k-points) on 4 vCPUs, summing to 3.2 min.", "r²SCAN single point (19 atoms, 175 k-points, spin-polarised, light settings): 14 s on 16 vCPUs (AMD EPYC).", "r²SCAN relaxation (19 atoms, 175 k-points, 4 steps): 99 s on 4 vCPUs (Intel Xeon Platinum 8259CL).", "r²SCAN single point with band energies (19 atoms, 6×6×6 k-mesh, bands at 110 k-points): 2.2 min on 4 vCPUs (Intel Xeon 6975P-C).", "Together these used 33 vCPU-minutes."]}}